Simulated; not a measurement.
{"formula": "FeTe6O13", "space_group": "P-1", "property": "refractive index and optical absorption", "method": {"name": "r²SCAN+U by independent particles, moved to HSE06's gap, without excitons, local fields, phonons or spin–orbit coupling", "program": "dft", "known_error": "We have no test on magnets, and in our tests on 54 other crystals with direct gaps over 1.2 eV, it missed the refractive index measured below the gap by 3% on average."}, "notes": ["Those differ slightly, which adds to the error of any difference between the runs, and can by itself fail a check.", "In a magnet one shift for all transitions is crude, and those within an ion's own shell, which colour many such crystals, are missing. If p, d or f levels of Te form a band edge, spin–orbit coupling mixes them, which can brighten a weak or forbidden transition, though not one that parity forbids, and can shrink the spread between polarisations.", "Spin–orbit coupling, which is left out, narrows the band gap by an estimated 0.06 eV, and may move the onsets by as much.", "The onsets share the error of HSE06's gap. In our tests on 44 magnetic insulators of 3d metals, HSE06 missed the measured gap, mostly an edge of absorption, by 0.7 eV on average, and was usually too wide.", "Coordinates of k are in the reciprocal axes of the conventional cell.", "The remaining notes are on the crystal's structure and ground state.", "The crystal's structure is within 0.1 Å of space group R-3.", "In our tests on oxides, the gap in r²SCAN with a U missed measured ones by 0.5 eV on average, and was about as often too wide as too narrow.", "r²SCAN+U can choose the wrong magnetic order, or give one to a crystal that really has none.", "With a U, an order of the d orbitals can distort a crystal far more than it really does."], "caution": "Some of these results are doubtful; see the notes after them.", "structure": {"cell": {"a": 8.692, "b": 8.721, "c": 8.731, "alpha": 71.92, "beta": 72.01, "gamma": 72.11}, "sites": [["Fe", "2i", 0.2431, 0.2422, 0.2428], ["Te", "2i", 0.031, 0.9209, 0.3229], ["Te", "2i", 0.0777, 0.6773, 0.9706], ["Te", "2i", 0.1668, 0.4871, 0.5575], ["Te", "2i", 0.3248, 0.0295, 0.9202], ["Te", "2i", 0.4418, 0.8331, 0.5135], ["Te", "2i", 0.4876, 0.5577, 0.1663], ["O", "2i", 0.0441, 0.383, 0.1342], ["O", "2i", 0.101, 0.4224, 0.3973], ["O", "2i", 0.11, 0.8751, 0.8008], ["O", "2i", 0.1257, 0.1986, 0.8887], ["O", "2i", 0.1366, 0.0418, 0.3837], ["O", "2i", 0.1972, 0.699, 0.4453], ["O", "2i", 0.2003, 0.8889, 0.1253], ["O", "2i", 0.3001, 0.5551, 0.8045], ["O", "2i", 0.385, 0.1357, 0.0405], ["O", "2i", 0.3973, 0.1011, 0.422], ["O", "2i", 0.4118, 0.4112, 0.4109], ["O", "2i", 0.4213, 0.3975, 0.1016], ["O", "2i", 0.446, 0.196, 0.6983]], "relaxed_in": "r²SCAN+U (U = 2.5 eV on Fe)", "starting_structure": "a calculated one from the Materials Project"}, "values": {"refractive_index_at_long_wavelengths": 2.23, "electronic_permittivity": 4.97, "refractive_index_at_589_nm": 2.33, "refractive_index_at_589_nm_by_polarisation": {"at 42° from a": 2.25, "at 52° from b": 2.36, "at 48° from a": 2.37}, "birefringence_at_long_wavelengths": 0.085, "birefringence_at_589_nm": 0.113, "abbe_number": null, "onset_of_direct_absorption_at_1_per_μm_eV": 2.6, "onset_above_band_gap_eV": 0.04, "onset_of_direct_absorption_at_10_per_μm_eV": 4.18, "direct_absorption_at_589_nm_per_μm": 0, "efficiency_of_an_ideal_solar_cell_0.5_μm_thick_by_direct_absorption_percent": 4.9}, "ground_state": {"method": "r²SCAN+U", "program": "dft", "energy_above_hull_meV_per_atom": 2, "magnetic_order": "antiferromagnetic"}, "notes_on_the_results": {"notes": ["Every transition is moved up by 0.43 eV, which makes the least direct gap 2.58 eV, as in HSE06. That is also its band gap, to within 0.02 eV.", "The transition across r²SCAN+U's least direct gap, at the zone-boundary point k = (0.5, 0.5, 0.5), is forbidden or nearly so: its Kane energy 2|p|²/m is under 0.01 eV. The first transition at that point whose mean Kane energy is 1 eV or more lies 1.81 eV higher.", "Some polarisation reaches 1 per μm at 2.59 eV, but from 2.77 to 3.59 eV none does, and only at 3.85 eV do they all. The first polarisation lies at 53° from c and the last at 33° from b, 87° apart. In between, the strongest absorption falls back to 0.20 per μm, at 2.85 eV.", "Up to 10 eV, the mean ε₂, smoothed, has peaks of 6.2 at 5.0 eV and 6.5 at 6.1 eV.", "The mean index rises by 0.1029 from 656 to 486 nm, for an Abbe number of 12.9, which doesn't count, since the crystal absorbs at or near those wavelengths.", "Sunlight (AM1.5G) offers 5.4 mA/cm² above the band gap of 2.57 eV, of which a film 500 nm thick on a mirror, with no reflection at its front, absorbs 2.4. With only the radiative loss of a perfect absorber with that gap, a film's efficiency would be 4.9%.", "A weaker band lies below the main absorption, and the onset at 1 per μm may be either's.", "The remaining notes are on the crystal's structure and ground state.", "The crystal's relaxation began in space group R-3 with 40 atoms in the primitive cell, and didn't keep that symmetry."]}, "run_times": {"this_property": ["HSE06 single point with band energies (40 atoms, 12 k-points, bands at 10 k-points, spin-polarised): 4.1 min on 32 vCPUs (AMD EPYC).", "PBEsol+U single point, 2 runs (40 atoms, 8 k-points, spin-polarised): 51 to 62 s each on 4 vCPUs (AMD EPYC).", "PBEsol+U search for the lowest filling of the orbitals (40 atoms, 8 k-points, spin-polarised, light settings): 1.9 min on 4 vCPUs (AMD EPYC).", "HSE06 single point with band energies (40 atoms, 12 k-points, bands at 10 k-points, spin-polarised): 23 min on 32 vCPUs (AMD EPYC).", "r²SCAN+U single point with independent-particle optics, 2 runs (40 atoms, 80 k-points, spin-polarised): 9.0 min (1 k-point for the optics, 68 empty bands) and 2.0 h (133 empty bands) on 16 vCPUs (AMD EPYC).", "Together these used 50 vCPU-hours."]}}